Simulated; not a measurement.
{"formula": "KCrP2Se4S3", "space_group": "C2", "property": "effective masses", "method": {"name": "r²SCAN+rVV10 without spin–orbit coupling or phonons, as the bare bands' conductivity masses, averaged over each edge's carriers at 300 K", "program": "The DFT code and BoltzTraP2 26.3.1"}, "notes": ["A carrier's mass is the harmonic mean over directions.", "The distance to the next band is the least at one k-point, among the states within 0.1 eV of the edge.", "The moments are held in their order, which a real crystal may have lost at 300 K. Another order, even of nearly the same energy, can halve or double a heavy mass.", "The remaining notes are on the crystal's structure and ground state.", "Without a U, the gap in r²SCAN+rVV10 of a compound with moments on an open d shell can be several times too narrow.", "r²SCAN+rVV10 can choose the wrong magnetic order, or give one to a crystal that really has none."], "caution": "Some of these results are doubtful; see the notes after them.", "structure": {"cell": {"a": 8.712, "b": 9.998, "c": 6.431, "beta": 100.06}, "sites": [["K", "2a", 0, 0, 0], ["Cr", "2b", 0, 0.4725, 0.5], ["P", "4c", 0.2032, 0.8225, 0.5773], ["Se", "4c", 0.1521, 0.6453, 0.7495], ["Se", "4c", 0.1864, 0.2985, 0.6995], ["S", "2b", 0, 0.947, 0.5], ["S", "4c", 0.1576, 0.4499, 0.2303]], "relaxed_in": "r²SCAN+rVV10", "starting_structure": "a calculated one from the Open Quantum Materials Database"}, "values": {"electron_mass_mₑ": 4.2, "electron_masses_by_direction_mₑ": {"along b": 1.7, "at 16° from the normal to the ab plane": 14, "at 16° from a": 18}, "electron_density_of_states_mass_mₑ": 5.4, "effective_density_of_conduction_states_at_300_K_per_cm3": 3.2e+20, "distance_to_the_next_conduction_band_of_its_spin_eV": 0.05, "hole_mass_mₑ": 4.5, "hole_masses_by_direction_mₑ": {"at 13° from c": 2.5, "at 13° from the normal to the bc plane": 4.6, "along b": 17}, "hole_density_of_states_mass_mₑ": 3.9, "effective_density_of_valence_states_at_300_K_per_cm3": 2e+20, "distance_to_the_next_valence_band_of_its_spin_eV": 0.0}, "ground_state": {"method": "r²SCAN+rVV10", "program": "dft", "energy_above_hull_meV_per_atom": 4, "magnetic_order": "antiferromagnetic"}, "notes_on_the_results": {"notes": ["The magnetic cell is twice as large as the crystal's primitive cell. That folds the bands, so the next band can be the same one, brought from another wavevector.", "The remaining notes are on the crystal's structure and ground state.", "The crystal's relaxation moved far from the starting structure."], "on_the_method": {"known_error": "We have no test on magnets or on bands as narrow as its electrons' and holes', whose masses depend strongly on the functional, and whose real carriers often hop as small polarons."}}, "run_times": {"this_property": ["r²SCAN+rVV10 single point with band energies, 5 runs (22 atoms, 80 k-points, spin-polarised): from 1.7 min (bands at 40 k-points) to 3.9 min (bands at 320 k-points) on 16 vCPUs, summing to 15 min.", "BoltzTraP2, band interpolation and Boltzmann transport (22 atoms, 20 bands, 531 irreducible k-points): 12 s on 4 vCPUs (AMD EPYC).", "Together these used 3.9 vCPU-hours."]}}